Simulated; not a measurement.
{"stack_from_the_bottom_up": "Al-terminated CuAl2(110) | about 7.5 O atoms per nm² | Al2-terminated CuAl2(110)", "subject": "The electrical resistance and the adhesion of a join that holds foreign atoms, such as an etch, a precursor or the air leaves, as at the floor of a via in a chip's wiring.", "series": ["Conductors on both sides of about 7.5 O atoms per nm² (what changes is the conductor)", "O between two crystals of Al-terminated CuAl2(110) (what changes is its amount)", "About 7.5 foreign atoms per nm² between two crystals of Al-terminated CuAl2(110) (what changes is their element)"], "method": {"structure": "Plane-wave PAW r²SCAN in our DFT code, at 0 K, with a smooth cutoff centred on 540 eV and no spin–orbit coupling. The slab has 107 atoms and 61 Å², with vacuum beyond it and a dipole correction. Its crystals share one plane lattice, at which each bulk was relaxed along the normal. Each lead's outer planes keep that bulk's spacing, and the upper ones move as one block. The rest was relaxed with 12 k-points in the plane and 0.2 eV of Gaussian smearing, without spin.", "search": "The learned potentials PET-MAD-XS and PET-MAD proposed forms, in 720 relaxations and short anneals. Those varied each crystal's translation and twin, the foreign atoms' places, those of a compound's unlike atoms, and the number of each lead's atoms at its face (by whole formula units), which come from or go to its bulk. 4 of 4 independent searches ended within 0.01 J/m² of PET-MAD's lowest. r²SCAN relaxed 12 forms, and the lowest that kept both leads' crystals whole is given. The faces, their orientation and the repeat were chosen, and the foreign atoms were kept at the join and from forming a gas's molecules, so their loss wasn't tried.", "resistance": "Landauer transmission at zero bias between two semi-infinite perfect crystals, from plane-wave PAW DFT in our DFT code, in r²SCAN, PBEsol and LAK (the meta-GGA of Lebeda, Aschebrock and Kümmel), all on one structure. The junction's potential comes from a slab of 194 atoms, with about 15 Å or more of each crystal, k-points that span 38 Å or more, a Gaussian smearing of 0.1 eV and no search for lower electronic states. Each crystal's potential comes from a bulk run of its own. The plane waves fade out smoothly around 540 eV in r²SCAN, 510 eV in PBEsol and 570 eV in LAK. The conductance per area, G, is averaged over the electrons' energies at 300 K, with the atoms at rest, and is summed over 100 inequivalent k-points in r²SCAN, on a fixed mesh of 14×14. With G₁ and G₂ the perfect crystals' ballistic conductances, the specific resistance is 1/G − (1/G₁ + 1/G₂)/2, a formula that takes the arriving electrons' directions to be randomised. 1 fΩ m² is 10⁻¹⁵ Ω m².", "adhesion": "The work of separation is the least that was found for a cut at the join, with the foreign atoms free to take any place on either face, so a fast crack may need more. The leads' atoms only relax after each such move, though that can rebuild a face. None comes from or goes to the bulk on parting, so the faces keep any vacancies of the join. The potentials relaxed 992 partings, and r²SCAN their best 6. Those came from two independent searches, whose works differed by 0.10 J/m² (5.9%). They tried other places for the foreign atoms only in cuts that ran among them or within about a plane of the nearest, though then from any depth, and only relaxed the other cuts. Each half keeps the stack's plane lattice, and was shaken and relaxed by r²SCAN, with no other search for reconstructions. The energies are single points with 28 k-points and 0.15 eV of smearing, extrapolated to none, each with a search for lower electronic states, which tries other magnetic orders in r²SCAN only. PBEsol and RPBE use r²SCAN's structures, scaled evenly to their own mean volume of the two leads."}, "checks_and_errors": {"resistance": "This method missed its lab check. On sharp joins of 27 pairs of elemental metals, the main method differed from the resistances measured in cold, mostly sputtered multilayers by a factor of 1.8 on average, with 16 too high, and several off by over threefold. A magnet counted by a quarter of the sum of its two spins' resistances. Without the 4 pairs that mix most in those samples the mean factor was 1.6. Where two pairs' measurements differ by over 75%, it ordered them rightly 83% of the time. Through a layer of h-BN it was many orders of magnitude under the one measurement, whose transferred sheet may not have been in clean contact. We found no usable measurement for a conducting liner, a residue or a compound's join. As a second code, SIESTA with TBtrans repeated 88 of our smaller junctions in PBEsol, on the same structures and by the same formula. Of those, 53 had a liner or residue, and 81 were drawn at random. It gave no result on 2 more. It hadn't finished 2 more. Our DFT code's whole resistance differed from SIESTA's by a median 1.9%, and by at most 17%.", "adhesion": "Works of adhesion missed our lab check, on 12 similar pairs, nearly all with Cu. Clean cells at 0 K differed from the measurements, most of which were made hot, by 99% of their size on average (10 too high).", "our_tests_of_these_stacks": "In 12 stacks, longer leads with refined k-points moved the resistance by under 4%, but by 9% through graphene. In eight, denser k-points moved the work by under 1%. The structure is far less sure. Nearly tied forms have differed twofold in resistance. In ten such joins a repeat of 1.6 to 2 times the area, with nearly the same amount, changed the resistance by a median 11% and by up to 33%. It changed the work by a median 11% and by up to 43%, except that the weakest join's doubled. Those changes include any misses of the searches. In 12 drawn at random, a search of twice the effort from another seed ended over 0.01 J/m² lower twice and higher twice, by up to 0.09 J/m² (about 4% of a typical work). ", "limits": "A join with foreign atoms is in the lowest form that was found with the conductors' faces free to rearrange, and not as a process would leave it. Leads of one conductor are aligned or twinned, so their clean join has no ordinary grain boundary and little or no resistance, whereas two conductors' has its own. The repeat is too small for wide islands. Semilocal functionals can make an oxide or a halide conduct too well."}, "layers_in_r²SCAN": {"lower CuAl2": {"crystal": "θ phase", "surface_cells": 3, "principal_strains_in_the_plane_percent": [0.0, 0.0], "strain_along_the_normal_percent": 0.0}, "O": {"atoms": {"O": 5}, "atoms_per_nm2": 8.2, "range_of_their_heights_A": 0.0}, "upper CuAl2": {"crystal": "θ phase", "surface_cells": 3, "principal_strains_in_the_plane_percent": [0.0, 0.0], "strain_along_the_normal_percent": 0.0, "least_angle_between_its_closest_rows_and_those_of_the_crystal_below_deg": 0}, "the_conductor's_atoms_at_the_join_beyond_two_perfect_faces": 0}, "resistance": {"by_method": {"r²SCAN": {"specific_resistance_fOhm_m2": 1.07, "conductance_per_fOhm_m2": 0.4568, "perfect_crystal's_ballistic_conductance_per_fOhm_m2": 0.895, "percent_of_channels_reflected": 49.0, "change_in_the_resistance_on_every_other_k_point_percent": 0.3}, "PBEsol": {"specific_resistance_fOhm_m2": 1.01, "conductance_per_fOhm_m2": 0.4775, "perfect_crystal's_ballistic_conductance_per_fOhm_m2": 0.923, "percent_of_channels_reflected": 48.3, "change_in_the_resistance_on_every_other_k_point_percent": 0.2}, "LAK": {"specific_resistance_fOhm_m2": 1.1, "conductance_per_fOhm_m2": 0.4469, "perfect_crystal's_ballistic_conductance_per_fOhm_m2": 0.88, "percent_of_channels_reflected": 49.2, "change_in_the_resistance_on_every_other_k_point_percent": 0.3}}, "range_across_methods_as_percent_of_their_mean": 8.5, "what_it_adds_to_a_via_of_10_by_10_nm_in_r²SCAN_ohm": 10.7}, "adhesion": {"the weakest cut": {"work_of_separation_J_m2": {"r²SCAN": 1.66, "PBEsol": 1.98, "RPBE": 1.18}, "O_atoms_on_each_half": {"lower": 5, "upper": 0}, "outer_layers_of_each_relaxed_half_ending_at_its_face": {"lower": "7 Al + 6 Cu (over 2.6 Å) / 5 Al + 5 O (over 1.1 Å)", "upper": "3 Al / 6 Al / 3 Al / 6 Cu + 3 Al"}, "work_functions_of_the_parted_faces_in_r²SCAN_eV": {"lower half": 4.04, "upper half": 4.38}}}, "with_copper_for_comparison": {"Cu(111) | about 7.5 O atoms per nm² | Cu(111)": {"specific_resistance_fOhm_m2": {"r²SCAN": 1.27, "PBEsol": 1.19, "LAK": 1.32}, "work_of_separation_J_m2": {"r²SCAN": 1.55, "PBEsol": 1.49, "RPBE": 0.67}}}, "bonds_and_charges_in_r²SCAN": {"O": {"its_atoms": {"O": {"atoms": 5}}, "their_neighbours": {"O-O": {"shortest_A": 2.45}, "O-Al": {"shortest_A": 1.82, "within_2.24_A": {"for_each_atom": 4.0, "mean_A": 1.89}}, "O-Cu": {"shortest_A": 3.07}}, "the_leads'_atoms_within_its_range_of_heights": {"Al": {"atoms": 3}}, "the_leads'_atoms_that_it_touches_beyond_that_range": {"Al": {"atoms": 9}}}, "the leads' deeper relaxed planes": {"lower CuAl2": {"Al": {"atoms": 12}, "Cu": {"atoms": 6}}, "upper CuAl2": {"Cu": {"atoms": 6}, "Al": {"atoms": 12}}}}, "notes": ["From the bottom up, the repeat's layers of atoms around the O are 3 Al / 6 Cu / 3 Al / 6 Al + 5 O / 3 Al / 6 Cu / 3 Al, with 0.9, 0.7, 1.5, 1.5, 0.7 and 0.9 Å between their mean heights. The plane there that the fewest bonds between the leads' atoms cross has 81% as many as in the lower crystal, counting a bond as fading from 2.63 to 2.94 Å.", "On parting, 3 Al of the leads moved by over 1 Å (up to 3.4), and the work includes whatever that rebuilding gains."], "structure": {"about": "The relaxed slab. Its first 21 atoms and its next 27 are perfect crystal, which the lower and the upper lead continue.", "cell_A": [[8.3567, 0.0, 0.0], [-4.0469, 7.3115, 0.0], [0.0, 0.0, 39.0]], "atoms_A": [["Al", 5.603, 0.054, 10.744], ["Al", -2.666, 4.929, 10.744], ["Al", 1.469, 2.492, 10.744], ["Al", 2.85, 0.109, 9.392], ["Al", 2.937, 4.983, 9.392], ["Al", -1.285, 2.546, 9.392], ["Al", 4.222, 2.437, 9.392], ["Al", 0.0, 0.0, 9.392], ["Al", 0.088, 4.874, 9.392], ["Al", 1.469, 2.492, 8.041], ["Al", 5.603, 0.054, 8.041], ["Al", -2.666, 4.929, 8.041], ["Cu", 1.425, 0.054, 7.27], ["Cu", 1.512, 4.929, 7.27], ["Cu", 5.647, 2.492, 7.27], ["Cu", -0.555, 6.147, 7.27], ["Cu", 3.58, 3.71, 7.27], ["Cu", -0.642, 1.273, 7.27], ["Al", 3.536, 1.273, 6.5], ["Al", 3.624, 6.147, 6.5], ["Al", -0.599, 3.71, 6.5], ["Cu", -0.558, 6.156, 24.486], ["Cu", 3.576, 3.719, 24.486], ["Cu", -0.646, 1.282, 24.486], ["Cu", 1.422, 0.063, 24.486], ["Cu", 1.509, 4.938, 24.486], ["Cu", 5.644, 2.501, 24.486], ["Al", 1.465, 2.501, 25.256], ["Al", 5.6, 0.063, 25.256], ["Al", -2.669, 4.938, 25.256], ["Al", 4.219, 2.446, 26.608], ["Al", -0.003, 0.009, 26.608], ["Al", 0.084, 4.883, 26.608], ["Al", 2.846, 0.118, 26.608], ["Al", 2.934, 4.992, 26.608], ["Al", -1.288, 2.555, 26.608], ["Al", 5.6, 0.063, 27.959], ["Al", -2.669, 4.938, 27.959], ["Al", 1.465, 2.501, 27.959], ["Cu", 1.509, 4.938, 28.73], ["Cu", 5.644, 2.501, 28.73], ["Cu", 1.422, 0.063, 28.73], ["Cu", -0.558, 6.156, 28.73], ["Cu", 3.576, 3.719, 28.73], ["Cu", -0.646, 1.282, 28.73], ["Al", 3.533, 1.282, 29.5], ["Al", 3.62, 6.156, 29.5], ["Al", -0.602, 3.719, 29.5], ["Al", 5.583, 0.069, 16.398], ["Al", -2.689, 4.945, 16.509], ["Al", 1.51, 2.47, 16.514], ["Cu", 1.556, 4.96, 15.826], ["Cu", 5.668, 2.507, 15.744], ["Cu", 1.451, 0.054, 15.749], ["Cu", 3.596, 3.692, 15.749], ["Cu", -0.647, 1.224, 15.827], ["Cu", -0.555, 6.126, 15.744], ["Al", 3.651, 6.134, 14.879], ["Al", -0.582, 3.703, 14.879], ["Al", 3.554, 1.265, 14.85], ["Al", 0.882, 6.196, 13.623], ["Al", 5.015, 3.757, 13.609], ["Al", 0.785, 1.323, 13.634], ["Al", 6.302, 1.213, 13.624], ["Al", -1.966, 6.09, 13.61], ["Al", 2.161, 3.658, 13.635], ["Al", 3.538, 1.272, 12.203], ["Al", 3.627, 6.145, 12.206], ["Al", -0.596, 3.709, 12.209], ["Cu", -0.55, 6.149, 11.498], ["Cu", 3.581, 3.709, 11.503], ["Cu", -0.639, 1.272, 11.513], ["Cu", 1.515, 4.927, 11.513], ["Cu", 5.648, 2.487, 11.498], ["Cu", 1.427, 0.054, 11.503], ["Al", 0.111, 4.927, 17.997], ["Al", 4.318, 2.436, 17.996], ["Al", 0.055, 0.086, 17.997], ["Al", -1.317, 2.506, 17.996], ["Al", 2.901, 0.031, 17.995], ["Al", 2.891, 4.899, 17.996], ["Al", 1.51, 2.472, 19.478], ["Al", 5.583, 0.071, 19.595], ["Al", -2.689, 4.947, 19.483], ["Cu", 1.45, 0.056, 20.244], ["Cu", 1.556, 4.963, 20.166], ["Cu", 5.668, 2.509, 20.248], ["Cu", -0.647, 1.226, 20.167], ["Cu", -0.556, 6.128, 20.248], ["Cu", 3.594, 3.693, 20.244], ["Al", -0.581, 3.705, 21.114], ["Al", 3.554, 1.267, 21.143], ["Al", 3.651, 6.136, 21.115], ["Al", 2.158, 3.665, 22.359], ["Al", 6.3, 1.218, 22.37], ["Al", -1.971, 6.095, 22.38], ["Al", 0.781, 1.329, 22.359], ["Al", 0.88, 6.201, 22.369], ["Al", 5.012, 3.764, 22.379], ["Al", 3.534, 1.281, 23.792], ["Al", 3.621, 6.156, 23.79], ["Al", -0.599, 3.718, 23.786], ["O", 0.466, 3.086, 17.996], ["O", 4.57, 5.593, 17.997], ["O", 4.735, 0.57, 17.996], ["O", -1.674, 4.348, 17.997], ["O", 2.573, 1.845, 17.996]]}, "run_times": ["r²SCAN relaxation of a bulk crystal, in our DFT code (6 atoms): 23 s on 16 vCPUs (AMD EPYC).", "r²SCAN relaxation of the bulk crystals on their common plane lattice, in our DFT code (6 atoms): 23 s on 16 vCPUs (AMD EPYC).", "search for the stack's forms with the learned potentials PET-MAD-XS and PET-MAD, 4 runs (107 atoms): 1,190 to 1,720 s each on 16 vCPUs (AMD EPYC, Intel Xeon).", "r²SCAN relaxation of the stack, in our DFT code, 12 runs (107 to 113 atoms): 14 to 23 s each on one H200.", "r²SCAN single point of a strained bulk crystal, in our DFT code (6 atoms): 49 s on 16 vCPUs (AMD EPYC).", "r²SCAN single point, in our DFT code, 3 runs (48 to 107 atoms): 20 to 38 s each on one H200.", "search for the weakest cut with the learned potentials PET-MAD-XS and PET-MAD, 2 runs (107 atoms): 378 to 439 s each on 16 vCPUs (AMD EPYC).", "r²SCAN relaxation of one of the parted halves, in our DFT code, 12 runs (48 to 59 atoms): 8 to 16 s each on one H200.", "PBEsol relaxation of a bulk crystal, in our DFT code (6 atoms): 22 s on 16 vCPUs (AMD EPYC).", "PBEsol single point, in our DFT code, 3 runs (48 to 107 atoms): 17 to 25 s each on one H200.", "RPBE relaxation of a bulk crystal, in our DFT code (6 atoms): 25 s on 16 vCPUs (AMD EPYC).", "RPBE single point, in our DFT code, 3 runs (48 to 107 atoms): 17 to 21 s each on one H200.", "r²SCAN transmission in our DFT code (194 atoms): 63 s on one H200.", "PBEsol transmission in our DFT code (194 atoms): 71 s on one H200.", "LAK transmission in our DFT code (194 atoms): 80 s on one H200."]}